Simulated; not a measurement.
{"formula": "C20H12Br5I", "space_group": "P-1", "property": "Bader charges", "method": {"name": "r²SCAN+rVV10, with Bader's analysis of the density", "program": "our DFT code", "known_error": "In our tests on over 100 crystals, our DFT code's and VASP's mean charges of an element differed by 0.01 e in the median, and by about 0.3 e at most, in perchlorates, where our DFT code's match a calculation with all the electrons."}, "notes": ["Sites are numbered by element in the order of the structure's list, and are given only where an element's atoms differ by 0.05 e or more.", "A Bader charge is not an oxidation state: in a salt it's usually smaller, and in an alloy it also counts how the atoms share the space.", "Our own script averages the atoms' charges, and gives any maximum of the density on a bond between two like atoms of a non-metal or metalloid to those atoms.", "The values leave out spin–orbit coupling.", "The remaining notes are on the crystal's structure and ground state.", "In a crystal of molecules, the gap in r²SCAN+rVV10 was typically 35 to 45% narrower than by G₀W₀ in our tests."], "values": {"mean_charges_e": {"C": -0.03, "H": 0.08, "I": 0.15, "Br": -0.1}, "charges_of_unlike_sites_e": {"C1": 0.0, "C2": -0.04, "C3": -0.01, "C4": -0.04, "C5": -0.02, "C6": -0.01, "C7": -0.03, "C8": -0.25, "C9": -0.04, "C10": 0.02, "C11": -0.03, "C12": -0.02, "C13": -0.01, "C14": 0.02, "C15": 0.02, "C16": -0.02, "C17": 0.01, "C18": 0.02, "C19": -0.12, "C20": -0.04, "H1": 0.13, "H2": 0.05, "H3": 0.07, "H4": 0.07, "H5": 0.05, "H6": 0.07, "H7": 0.07, "H8": 0.07, "H9": 0.09, "H10": 0.07, "H11": 0.13, "H12": 0.08}, "mean_basin_volumes_Å3": {"C": 10.4, "H": 6.6, "I": 47.0, "Br": 36.5}}, "structure": {"cell": {"a": 10.322, "b": 10.234, "c": 11.258, "alpha": 67.77, "beta": 75.3, "gamma": 76.78}, "sites": [["C", "2i", 0.0078, 0.1125, 0.177], ["C", "2i", 0.0142, 0.9548, 0.6784], ["C", "2i", 0.0565, 0.8285, 0.0309], ["C", "2i", 0.0711, 0.2078, 0.9053], ["C", "2i", 0.0873, 0.8773, 0.8956], ["C", "2i", 0.1342, 0.1573, 0.1123], ["C", "2i", 0.1654, 0.2025, 0.9764], ["C", "2i", 0.2287, 0.2687, 0.2314], ["C", "2i", 0.2369, 0.4559, 0.5462], ["C", "2i", 0.2352, 0.157, 0.1858], ["C", "2i", 0.2389, 0.3628, 0.4824], ["C", "2i", 0.3136, 0.567, 0.4866], ["C", "2i", 0.3169, 0.379, 0.358], ["C", "2i", 0.3247, 0.2683, 0.2997], ["C", "2i", 0.3406, 0.043, 0.2095], ["C", "2i", 0.3893, 0.5857, 0.3624], ["C", "2i", 0.391, 0.4936, 0.2969], ["C", "2i", 0.43, 0.1537, 0.3212], ["C", "2i", 0.436, 0.0433, 0.2764], ["C", "2i", 0.4711, 0.5147, 0.1632], ["H", "2i", 0.0411, 0.0844, 0.3683], ["H", "2i", 0.097, 0.2397, 0.7997], ["H", "2i", 0.1308, 0.8218, 0.0866], ["H", "2i", 0.1853, 0.9101, 0.8455], ["H", "2i", 0.1757, 0.4421, 0.6426], ["H", "2i", 0.1801, 0.2754, 0.5286], ["H", "2i", 0.2637, 0.2348, 0.9272], ["H", "2i", 0.3136, 0.6389, 0.5367], ["H", "2i", 0.3461, 0.955, 0.1764], ["H", "2i", 0.4481, 0.6729, 0.3147], ["H", "2i", 0.4438, 0.4546, 0.1141], ["H", "2i", 0.5048, 0.1515, 0.3744], ["I", "2i", 0.0766, 0.446, 0.1889], ["Br", "2i", 0.0617, 0.8386, 0.3675], ["Br", "2i", 0.2015, 0.9352, 0.5892], ["Br", "2i", 0.3342, 0.5523, 0.8352], ["Br", "2i", 0.4252, 0.1158, 0.6853], ["Br", "2i", 0.4467, 0.7148, 0.0476]], "relaxed_in": "r²SCAN+rVV10", "starting_structure": "a measured one from the Crystallography Open Database"}, "ground_state": {"method": "r²SCAN+rVV10", "program": "our DFT code", "energy_above_hull_meV_per_atom": 193, "magnetic_order": "none"}, "notes_on_the_results": {"notes": ["The basins leave out 2% of the cell, where the density is under 0.001 electrons per bohr³."]}, "run_times": {"this_property": ["Our DFT code, r²SCAN+rVV10 single point with Bader charges (76 atoms, 45 k-points): 69 s on 16 vCPUs (Intel Xeon)."]}}